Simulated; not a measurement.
{"formula": "BiCuSCl2", "space_group": "Cmcm", "property": "electric field gradients and quadrupole couplings", "method": {"name": "r²SCAN", "program": "dft", "known_error": "In our tests on 74 crystals, 83 quadrupole couplings of various elements lay typically 10% from the measured ones, and within 25% four times in five, though small ones can be far off."}, "notes": ["The gradients are for atoms at rest. Vzz is the tensor's principal value of largest size. A coupling is the size of eQVzz/h, for the isotope's tabulated quadrupole moment Q (Stone, IAEA, INDC(NDS)-0833, 2021, and for Bi arXiv:2503.19488). The gradients are calculated with harder PAW data than usual, which can change the gradients at elements other than Bi by about a tenth.", "Spin–orbit coupling is left out, which can move the gradients at and beside Bi. In our tests it moved some heavy elements' by next to nothing, and Bi's in Bi₂Se₃ by over half.", "The remaining notes are on the crystal's structure and ground state.", "r²SCAN binds monovalent Cu in halides too weakly against divalent Cu and the metal, by 0.3 to 0.5 eV for each Cu atom in our tests against measurement. So it makes the real CuCl, CuBr and CuI unstable, and halides with less Cu too stable.", "The ground state's two gaps alone don't show whether spin–orbit coupling has inverted the bands.", "r²SCAN puts Cu's and Ag's filled d levels too high, so such a compound's gap is typically 1 to 2 eV too narrow, and can close.", "With spin–orbit coupling a gap in r²SCAN is usually too narrow, unless the bands are inverted, so it needn't be nearer the real one than the gap without."], "structure": {"cell": {"a": 4.04, "b": 12.805, "c": 8.482}, "sites": [["Bi", "4c", 0, 0.2971, 0.25], ["Cu", "4a", 0, 0, 0], ["S", "4c", 0, 0.9365, 0.25], ["Cl", "8f", 0, 0.3527, 0.5623]], "relaxed_in": "r²SCAN", "starting_structure": "a measured one from the Crystallography Open Database"}, "values": {"sites": {"Bi": {"Vzz_1e21_V_per_m2": 40.4, "asymmetry": 0.29, "Vzz_axis": "along c", "isotope": "209Bi", "quadrupole_coupling_size_MHz": 412, "highest_NQR_line_MHz": 68.2}, "Cu": {"Vzz_1e21_V_per_m2": -6.65, "asymmetry": 0.01, "isotope": "63Cu", "quadrupole_coupling_size_MHz": 35.4, "highest_NQR_line_MHz": 17.7}, "S": {"Vzz_1e21_V_per_m2": -6.32, "asymmetry": 0.38, "isotope": "33S", "quadrupole_coupling_size_MHz": 10.6, "highest_NQR_line_MHz": 5.43}, "Cl": {"Vzz_1e21_V_per_m2": 4.97, "asymmetry": 0.14, "isotope": "35Cl", "quadrupole_coupling_size_MHz": 9.82, "highest_NQR_line_MHz": 4.93}}}, "ground_state": {"method": "r²SCAN", "program": "dft", "energy_above_hull_meV_per_atom": 31, "magnetic_order": "none"}, "notes_on_the_results": {"notes": ["By Löwdin's projections, Bi's p orbital along the axis of Vzz holds 0.60 electrons, and the two across it 0.72 each on average. These counts move charge from anions to cations, so they compare only between sites with like neighbours, and to about 0.03 electron. In our tests an imbalance of under 0.2 electron followed the gradient poorly."]}, "run_times": {"this_property": ["r²SCAN single point with electric field gradients (10 atoms, 162 k-points, 800 eV cutoff): 34 s on 4 vCPUs (AMD EPYC).", "r²SCAN single point (10 atoms, 162 k-points): 18 s on 4 vCPUs (AMD EPYC).", "Together these used 3.5 vCPU-minutes."]}}